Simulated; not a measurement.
{"formula": "MgFe2Rh4Al", "space_group": "P4/mmm", "property": "magnetic ground state among collinear orders", "method": {"name": "r²SCAN", "program": "dft", "known_error": "On metals of V to Ni other than oxides and halides in our tests, it told rightly whether a magnet has a net moment or is an antiferromagnet in 82 of 96, made strong magnets' net moments 14% too large on average, and gave moments to 13 of 22 that have no magnetic order. Its competing phases and elements may have used one too. Put on one zero, their energies agreed within 0.13 meV per atom in nine of ten, but about one magnetic run in fifty ended in another state."}, "notes": ["The moments are spins alone, and a site's is that within a sphere whose radius is about 0.4 of its atom's shortest bond.", "A label such as Fe1 counts that element's sites, in the structure's order.", "The polarisation is averaged over about 0.1 eV.", "Moments that are too large can reverse the polarisation's sign, as they do in iron.", "In our tests r²SCAN made most magnetic metals' net moments too large, a few by over half. A weak moment can be several times too large, and even a large one may not be real."], "caution": "Some of these results are doubtful; see the notes after them.", "values": {"magnetic_order": "ferromagnetic", "kind_of_order_is_decided_in_this_method": true, "net_moment_μB_per_formula_unit": 9.02, "magnetisation_T": 0.97, "site_moments_μB": {"Mg": -0.04, "Fe1": 3.43, "Fe2": 3.46, "Rh": 0.65, "Al": -0.04}, "spin_polarisation_at_fermi_level_percent": 71, "list_of_orders": [{"order": "parallel spins", "energy_meV_per_magnetic_atom": 0}, {"order": "spins opposed in none of the Fe1–Fe1 pairs at 4.25 Å, none of the Fe2–Fe2 pairs at 4.25 Å and half of the Fe1–Fe2 pairs at 4.25 Å", "energy_meV_per_magnetic_atom": 189}, {"order": "spins opposed in half of the Fe1–Fe1 pairs at 4.25 Å, half of the Fe2–Fe2 pairs at 4.25 Å and 1/4 of the Fe1–Fe2 pairs at 4.25 Å", "energy_meV_per_magnetic_atom": 197}, {"order": "spins opposed in all of the Fe1–Fe1 pairs at 4.25 Å, none of the Fe2–Fe2 pairs at 4.25 Å and half of the Fe1–Fe2 pairs at 4.25 Å", "energy_meV_per_magnetic_atom": 244}]}, "structure": {"cell": {"a": 4.245, "c": 6.023}, "sites": [["Mg", "1a", 0, 0, 0], ["Fe", "1b", 0, 0, 0.5], ["Fe", "1c", 0.5, 0.5, 0], ["Rh", "4i", 0, 0.5, 0.256], ["Al", "1d", 0.5, 0.5, 0.5]], "relaxed_in": "r²SCAN", "starting_structure": "a calculated one from the Open Quantum Materials Database"}, "ground_state": {"method": "r²SCAN", "program": "dft", "energy_above_hull_meV_per_atom": 0}, "notes_on_the_results": {"notes": ["By their coarse meshes of k-points, the list's energies can be several meV off.", "This is the lowest state found from 12 collinear starts. The list's distances and energies, per Fe, are from rougher runs with fewer k-points, on the structure relaxed from parallel spins. With the two compared states relaxed and with the full k-points, the best other state of short period (spins opposed in none of the Fe1–Fe1 pairs at 4.25 Å, none of Fe2–Fe2 at 4.25 Å and all of Fe1–Fe2 at 4.25 Å) lies 258 meV per Fe higher. An order that turns over less often, as with two layers up and two down, or unevenly, as with one spin in four, lies closer to parallel spins, at +189 meV per Fe in the rougher runs, but isn't counted as the best other state. At least one more order whose period is longer than the shortest in its direction lies closer too, and isn't counted either. The list leaves out further states, from +221 up.", "It isn't a half-metal: the minority spin has a gap of 0.34 eV, but the Fermi level lies 0.12 eV below it."]}}